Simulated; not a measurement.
{"formula": "Na2GeOS2", "space_group": "Cmc2_1", "property": "orbital make-up of the electronic states", "method": {"name": "r²SCAN, with Löwdin's projections of the states", "program": "our DFT code", "known_error": "In our tests on 61 crystals, our DFT code and VASP agreed within 0.05 eV on a centre and 1 point on a share nine times in ten, but another choice of orbitals often changes a share by 10 to 60% of itself, and typically moves a centre by 0.1 eV, or by 0.3 for an early metal's d and 0.7 for a metal's p."}, "notes": ["Our DFT code projects the states on free atoms' orbitals, made orthogonal by Löwdin's method, and our own script averages over energy, so counts and shares are approximate.", "A shell's centre is the mean energy of the middle 80% of its filled states, over all its element's atoms, and its marks are the means around their 10% and 90% points. Its count includes its share of the bonds, so a formally empty shell has one too.", "Energies are from the valence-band top, and states are counted down to −12 eV, or −17 for Ge 4s. A shell may have gaps between its marks, so its centre is a mean and needn't be a level. Weight in a distant band can pull a mark far out, and the centre too.", "The shares of the highest filled and the lowest empty state are means over any states that are degenerate with them. Those within 0.3 eV can differ, since a flatter band nearby can outweigh that state.", "The remaining notes are on the crystal's structure and ground state.", "The gap in r²SCAN is typically 20 to 30% too narrow, by our tests."], "caution": "Some of these results are doubtful; see the notes after them.", "structure": {"cell": {"a": 13.389, "b": 6.821, "c": 5.472}, "sites": [["Na", "8b", 0.1478, 0.1954, 0], ["Ge", "4a", 0, 0.366, 0.4284], ["O", "4a", 0, 0.4026, 0.0933], ["S", "8b", 0.1404, 0.2233, 0.5029]], "relaxed_in": "r²SCAN", "starting_structure": "a calculated one, made by putting other elements into a structure from the Materials Project or the Crystallography Open Database and relaxing it with the learned potential PET-OMat"}, "values": {"filled_shells": {"Ge 4s": {"electrons_per_atom": 0.9, "centre_eV": -9.1, "lower_mark_eV": -12.6, "upper_mark_eV": -4.7}, "Ge 4p": {"electrons_per_atom": 1.6, "centre_eV": -5.37, "lower_mark_eV": -11.6, "upper_mark_eV": -1.8}, "O 2p": {"electrons_per_atom": 5.0, "centre_eV": -3.76, "lower_mark_eV": -7.2, "upper_mark_eV": -1.5}, "S 3p": {"electrons_per_atom": 4.9, "centre_eV": -1.31, "lower_mark_eV": -3.8, "upper_mark_eV": -0.3}}, "shares_within_0.3_eV_of_the_valence_band_top_percent": {"S 3p": 95, "O 2p": 3, "Ge 4p": 1, "the rest": 2}, "shares_within_0.3_eV_of_the_conduction_band_bottom_percent": {"Ge 4s": 23, "S 3p": 22, "O 2p": 5, "Ge 4p": 2, "the rest": 49}, "shares_of_the_highest_filled_state_percent": {"S 3p": 98, "O 2p": 1, "the rest": 1}, "shares_of_the_lowest_empty_state_percent": {"Ge 4s": 20, "S 3p": 17, "O 2p": 4, "Ge 4p": 1, "the rest": 58}}, "ground_state": {"method": "r²SCAN", "program": "our DFT code", "energy_above_hull_meV_per_atom": 0, "magnetic_order": "none"}, "notes_on_the_results": {"notes": ["What a shell has below the lowest energy that is counted, as in the 2s bands of N, O and F, is left out, so its count can be short. That limit may run through a band here, so the marks and centres of Ge 4p may depend on it.", "The rest of the states lies in shells that aren't named, such as most elements' outer s, or in no orbital, as between the atoms. At the conduction-band bottom it is so large that the named shells are a poor description. Most metals' empty p shells aren't projected on, so their neighbours' counts and shares take in part of that weight."]}, "run_times": {"this_property": ["Our DFT code, r²SCAN single point with density of states (12 atoms, 80 k-points, 810-point k-mesh for the density of states): 28 s on 16 vCPUs (Intel Xeon)."]}}